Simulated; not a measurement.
{"formula": "Mg2MnWO6", "space_group": "R3", "property": "infrared spectrum", "method": {"name": "r²SCAN+U (U = 1.7 eV on Mn and 3 eV on W), from the harmonic vibrations at Γ and the Born charges, with those charges from Berry phases, and with the electronic permittivity in HSE06", "program": "dft", "known_error": "In our tests of r²SCAN on 200 measured infrared and Raman lines of 41 crystals, half of the frequencies were within 1.6% and nine in ten within 7%, soft ones worst, but no intensity was compared with a measurement; none of those tests was on a magnet."}, "notes": ["In our tests HSE06's electronic permittivity was 5% below the measured one in MnO, and 7 to 25% below PBEsol+U's in four oxides.", "By symmetry, the optical modes are 9A + 9E, seen in both Raman and infrared spectra.", "Only a few kinds of bond are examined in naming a mode's motion, so it may also stretch others.", "The lines are at their harmonic, transverse frequencies. Stability away from Γ wasn't calculated. Intensities are areas, averaged over directions and for a mole of the formula as it's written. A relative one has the largest as 100. Brackets give the direction of the field that is absorbed. Only the main shares of the kinetic energy are given.", "The values leave out spin–orbit coupling.", "The remaining notes are on the crystal's structure and ground state.", "In our tests on oxides of divalent Mn or Ni, the gap in r²SCAN with a U was mostly too narrow, by up to 1.8 eV.", "With spin–orbit coupling a gap in r²SCAN+U is usually too narrow, so it needn't be nearer the real one than the gap without.", "r²SCAN+U can choose the wrong magnetic order, or give one to a crystal that really has none."], "values": {"infrared_active_lines": 18, "strongest_line_cm-1": 486, "its_intensity_km_per_mol": 2003, "total_intensity_km_per_mol": 9435, "highest_polar_longitudinal_frequency_cm-1": 808, "lines": [{"frequency_cm-1": 157, "symmetry": "A (∥ c)", "relative_intensity": 8, "raman_active": true, "kinetic_energy": "Mn 70%"}, {"frequency_cm-1": 201, "symmetry": "E (⊥ c)", "relative_intensity": 8, "raman_active": true, "kinetic_energy": "Mn 62%, W 19%"}, {"frequency_cm-1": 207, "symmetry": "A (∥ c)", "relative_intensity": 24, "raman_active": true, "kinetic_energy": "Mg 50%, O 24%, W 18%"}, {"frequency_cm-1": 233, "symmetry": "E (⊥ c)", "relative_intensity": 37, "raman_active": true, "kinetic_energy": "O 59%, Mg 25%"}, {"frequency_cm-1": 279, "symmetry": "E (⊥ c)", "relative_intensity": 11, "raman_active": true, "kinetic_energy": "O 78%"}, {"frequency_cm-1": 293, "symmetry": "E (⊥ c)", "relative_intensity": 2, "raman_active": true, "kinetic_energy": "O 48%, Mg 38%", "motion": "stretches Mg–O"}, {"frequency_cm-1": 309, "symmetry": "A (∥ c)", "relative_intensity": 33, "raman_active": true, "kinetic_energy": "Mg 53%, O 43%"}, {"frequency_cm-1": 358, "symmetry": "E (⊥ c)", "relative_intensity": 47, "raman_active": true, "kinetic_energy": "Mg 53%, O 37%", "motion": "stretches Mg–O"}, {"frequency_cm-1": 368, "symmetry": "A (∥ c)", "relative_intensity": 3, "raman_active": true, "kinetic_energy": "O 52%, Mg 41%", "motion": "stretches Mg–O"}, {"frequency_cm-1": 370, "symmetry": "A (∥ c)", "relative_intensity": 7, "raman_active": true, "kinetic_energy": "O 69%, Mg 18%", "motion": "stretches Mg–O"}, {"frequency_cm-1": 407, "symmetry": "A (∥ c)", "relative_intensity": 11, "raman_active": true, "kinetic_energy": "O 91%", "motion": "stretches Mg–O"}, {"frequency_cm-1": 416, "symmetry": "E (⊥ c)", "relative_intensity": 54, "raman_active": true, "kinetic_energy": "O 59%, Mg 39%", "motion": "stretches Mg–O"}, {"frequency_cm-1": 486, "symmetry": "E (⊥ c)", "relative_intensity": 100, "raman_active": true, "kinetic_energy": "O 89%", "motion": "stretches Mg–O and W–O"}, {"frequency_cm-1": 539, "symmetry": "A (∥ c)", "relative_intensity": 30, "raman_active": true, "kinetic_energy": "O 90%", "motion": "stretches Mg–O"}, {"frequency_cm-1": 578, "symmetry": "E (⊥ c)", "relative_intensity": 2, "raman_active": true, "kinetic_energy": "O 96%"}, {"frequency_cm-1": 607, "symmetry": "A (∥ c)", "relative_intensity": 29, "raman_active": true, "kinetic_energy": "O 97%", "motion": "stretches W–O and Mg–O"}, {"frequency_cm-1": 641, "symmetry": "E (⊥ c)", "relative_intensity": 60, "raman_active": true, "kinetic_energy": "O 94%", "motion": "stretches W–O"}, {"frequency_cm-1": 792, "symmetry": "A (∥ c)", "relative_intensity": 3, "raman_active": true, "kinetic_energy": "O 100%", "motion": "stretches W–O"}]}, "structure": {"cell": {"a": 5.182, "c": 14.025}, "sites": [["Mg", "3a", 0, 0, 0], ["Mg", "3a", 0, 0, 0.4999], ["Mn", "3a", 0, 0, 0.2167], ["W", "3a", 0, 0, 0.7035], ["O", "9b", 0.0035, 0.6424, 0.4338], ["O", "9b", 0.0077, 0.291, 0.6093]], "relaxed_in": "r²SCAN+U (U = 1.7 eV on Mn and 3 eV on W)", "starting_structure": "a calculated one from the Materials Project"}, "ground_state": {"method": "r²SCAN+U", "program": "dft", "energy_above_hull_meV_per_atom": 17, "magnetic_order": "antiferromagnetic"}, "notes_on_the_results": {"notes": ["The Born charges, as means over directions and each element's atoms, are 2.13 for Mg, 2.63 for Mn, 6.95 for W and −2.30 for O. A line's dipole needn't follow from the mean Born charges, since their principal values run from 1.36 to 2.67 for Mg and from −3.99 to −1.37 for O."]}, "run_times": {"this_property": ["r²SCAN+U finite-difference Γ-point phonons with their ground state (20 atoms, 81 k-points, spin-polarised): 12 s on one H100 GPU.", "r²SCAN+U single point with Berry-phase polarisation, 17 runs (20 atoms, 6×6×6 k-mesh, spin-polarised): 46 s to 9.9 min each on 4 vCPUs, summing to 47 min.", "r²SCAN+U single point with Berry-phase polarisation, 2 runs (20 atoms, 6×6×6 k-mesh, spin-polarised): 4 to 5 s each on one H100 GPU.", "r²SCAN+U single point with Berry-phase polarisation, 2 runs (20 atoms, 6×6×6 k-mesh, spin-polarised): 44 to 49 s each on 16 vCPUs.", "HSE06 single point (20 atoms, 25 k-points, spin-polarised): 21 s on 16 vCPUs (Intel Xeon Platinum 8488C).", "HSE06 DFPT permittivity and Born charges with their ground state (20 atoms, 25 k-points, further k-points of its own for the field's response, spin-polarised): 2.8 min on 32 vCPUs (AMD EPYC).", "Together these used 5.2 vCPU-hours and 21 s of an H100."]}}